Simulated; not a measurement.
{"formula": "BaMg2Bi2", "space_group": "P-3m1", "property": "effective masses", "method": {"name": "r²SCAN+rVV10 without spin–orbit coupling or phonons, as the bare bands' conductivity masses, averaged over each edge's carriers at 300 K", "program": "The DFT code and BoltzTraP2 26.3.1", "known_error": "In our tests on two lead chalcogenides, of whose gaps spin–orbit coupling takes much, masses without it were about four times the measured ones or more."}, "notes": ["A carrier's mass is the harmonic mean over directions.", "The distance to the next band is the least at one k-point, among the states within 0.1 eV of the edge.", "Spin–orbit coupling splits a degenerate valence top, and can make the holes' density-of-states mass lighter.", "The remaining notes are on the crystal's structure and ground state.", "The ground state's two gaps alone don't show whether spin–orbit coupling has inverted the bands.", "Without spin–orbit coupling, the gap in r²SCAN+rVV10 of a compound of Pb, Bi or Po can be far wider than the real one, as it is in PbTe and Bi₂Te₃.", "With spin–orbit coupling a gap in r²SCAN+rVV10 is usually too narrow, unless the bands are inverted, so it needn't be nearer the real one than the gap without."], "caution": "Some of these results are doubtful; see the notes after them.", "structure": {"cell": {"a": 4.864, "c": 8.247}, "sites": [["Ba", "1a", 0, 0, 0], ["Mg", "2d", "1/3", "2/3", 0.3779], ["Bi", "2d", "1/3", "2/3", 0.7355]], "relaxed_in": "r²SCAN+rVV10", "starting_structure": "a measured one from the Crystallography Open Database"}, "values": {"electron_mass_mₑ": 0.34, "electron_masses_by_direction_mₑ": {"in the ab plane": 0.24, "along c": 1.7}, "electron_density_of_states_mass_mₑ": 1.3, "effective_density_of_conduction_states_at_300_K_per_cm3": 3.6e+19, "conduction_bottom_at": "M", "distance_to_the_next_conduction_band_eV": 0.34, "hole_mass_mₑ": 0.4, "hole_masses_by_direction_mₑ": {"in the ab plane": 0.35, "along c": 0.6}, "hole_density_of_states_mass_mₑ": 0.8, "effective_density_of_valence_states_at_300_K_per_cm3": 1.8e+19, "valence_top_at": "Γ", "distance_to_the_next_valence_band_eV": 0.0}, "ground_state": {"method": "r²SCAN+rVV10", "program": "dft", "energy_above_hull_meV_per_atom": 0, "magnetic_order": "none"}, "notes_on_the_results": {"notes": ["Spin–orbit coupling, which is left out, takes much of HSE06's gap, so the real masses may be far from these, and even several times lighter.", "Two bands meet at the valence top.", "HSE06 puts the conduction bottom at Γ, so the electrons' masses may differ from these.", "Spin–orbit coupling may invert these bands, which would make these masses false."]}, "run_times": {"this_property": ["r²SCAN+rVV10 single point with band energies (5 atoms, 75 k-points, bands at 44 k-points): 10 s on 4 vCPUs (AMD EPYC).", "r²SCAN+rVV10 single point with band energies, 5 runs (5 atoms, 75 k-points): from 3 s (bands at 188 k-points) to 9 s (bands at 320 k-points) on 16 vCPUs, summing to 25 s.", "BoltzTraP2, band interpolation and Boltzmann transport (5 atoms, 5 bands, 705 irreducible k-points): 38 s on 4 vCPUs (Intel Xeon).", "Together these used 9.9 vCPU-minutes."]}}